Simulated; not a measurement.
{"formula": "MgH2", "space_group": "Pbca", "property": "spin–orbit splittings at the band edges", "method": {"name": "r²SCAN with spin–orbit coupling", "program": "dft", "known_error": "In our tests on 11 semiconductors with no atom heavier than tellurium, r²SCAN's split-off energies were typically 5% under the measured ones (in Carrier and Wei, arXiv:cond-mat/0403409), while its gaps are usually too narrow, and its spin splittings have had only one test against measurement (Sakano et al., arXiv:1205.3005)."}, "notes": ["The bands, and so the gap, were made self-consistent with spin–orbit coupling, with no atom moved.", "The crystal has an inversion, which with time reversal keeps every level twofold, so no band's spins are split.", "The remaining notes are on the crystal's structure and ground state.", "The gap in r²SCAN is typically 20 to 30% too narrow, by our tests."], "caution": "The crystal's structure or ground state is in some doubt; see the notes after the results.", "values": {"r²SCAN_gap_without_the_coupling_eV": 2.58, "r²SCAN_gap_with_the_coupling_eV": 2.58, "valence_top_at": "Γ", "conduction_bottom_at": "Γ", "valence_spin_splitting_meV": 0, "valence_spin_splitting_coefficient_α_eV_Å": 0, "conduction_spin_splitting_meV": 0, "conduction_spin_splitting_coefficient_α_eV_Å": 0}, "structure": {"cell": {"a": 4.743, "b": 9.294, "c": 4.87}, "sites": [["Mg", "8c", 0.2259, 0.117, 0.0305], ["H", "8c", 0.0129, 0.5255, 0.7578], ["H", "8c", 0.1605, 0.7041, 0.3782]], "relaxed_in": "r²SCAN", "starting_structure": "a calculated one from the Materials Project"}, "ground_state": {"method": "r²SCAN", "program": "dft", "energy_above_hull_meV_per_atom": 47, "magnetic_order": "none"}, "notes_on_the_results": {"notes": ["Without the coupling, neither edge is a threefold level that lies clear of the other bands, so no split-off energy is given.", "The remaining notes are on the crystal's structure and ground state.", "The crystal lies 47 meV per atom above another structure of this formula, a measured one (COD 4124639) in space group P4_2/mnm."]}, "run_times": {"this_property": ["r²SCAN+SOC single point with band energies (24 atoms, 48 k-points, with a search for the band edges over many further k-points): 8 s on 16 vCPUs (AMD EPYC)."]}}